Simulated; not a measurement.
{"formula": "Sr2CdGe2OS6", "space_group": "P-42_1m", "property": "the gap and the moments in a hybrid functional", "method": {"name": "a hybrid functional, starting from the crystal as relaxed in r²SCAN", "program": "dft", "settings": {"hybrid": "PBE0"}, "run_in": "PBE0", "as_run": ["The DFT code calculated the crystal as relaxed in r²SCAN, with no atom moved, in PBE0, which has 25% exact exchange at every range, with the rest of exchange and correlation from PBE."], "in_general": "Bands and any moments are made self-consistent in the hybrid from the ground state's magnetic order, with atoms held and without spin–orbit coupling. The less a crystal screens, the more exact exchange it needs. In our tests against 125 nonmagnetic solids' measured gaps, HSE06 was mostly nearer where PBE0 gave under 5 eV, which averaged 0.5 too wide. PBE0 was nearer above. Beyond 6.5 eV both fell short. The DFT code gives the levels and the moments, and our own scripts find the band edges among them."}, "notes": ["The DFT code calculated the crystal as relaxed in r²SCAN, with no atom moved, in PBE0, which has 25% exact exchange at every range, with the rest of exchange and correlation from PBE."], "values": {"band_gap_by_PBE0_in_eV": 4.28}, "structure": {"cell": {"a": 9.665, "c": 6.24}, "sites": [["Sr", "4e", 0.1558, 0.6558, 0.4875], ["Cd", "2a", 0, 0, 0], ["Ge", "4e", 0.3762, 0.8762, 0.0951], ["O", "2c", 0, 0.5, 0.788], ["S", "4e", 0.3664, 0.8664, 0.7507], ["S", "8f", 0.0623, 0.1848, 0.7345]], "relaxed_in": "r²SCAN", "starting_structure": "a measured one from the Crystallography Open Database"}, "notes_on_the_results": {"notes": ["Band gap (PBE0): 4.28 eV, indirect, from Z to Γ. The least direct gap is 4.35 eV, at Γ. r²SCAN's own gap is 2.90 eV, and its least direct gap is 2.98 eV."]}, "run_times": {"this_calculation": ["PBE0 single point with band energies (24 atoms, 16 k-points, bands at 2 k-points): 56 s on 16 vCPUs (AMD EPYC)."]}}